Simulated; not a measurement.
{"step": "CH2OH* → HCHO* + H*", "face": "Mo₅Si₃(110)", "about": "Part of a network of reactions for the thermal atomic layer deposition of Mo5Si3 on itself. The slab was cut from the crystal at rev-vdW-DF2's lattice (a = 9.661, c = 4.905 Å), and is 6.8 Å thick, with its lowest 39% of atoms held and Si outermost. In rev-vdW-DF2 it had the lowest surface energy of 18 endings of 3 low-index faces that aren't polar, each in its smallest cell, at chemical potentials midway between those of the film's equilibria with its two neighbouring solids. In rev-vdW-DF2's tests of this slab with Cl, CO and an adatom, a finer k-mesh than the energies' moved an energy of adsorption by up to 0.01 eV (0.7%), a wider cell (where the site was the same) by 0.010 eV (0.5%), and more held layers by 0.11 eV (5.8%), where the percentages are of those energies' mean size.", "method": "Plane-wave PAW DFT in our DFT code. rev-vdW-DF2 made the structures and vibrations, from starts that learned potentials proposed, and r²SCAN+rVV10, optB88-vdW and RPBE are single points on those structures. optB88-vdW is close kin to rev-vdW-DF2, so their agreement shows little, and RPBE has no dispersion, so it binds large fragments too weakly. A star marks what is adsorbed. Each fragment is alone in its cell on a clean face, where a film that grows is crowded and rough. Energies are electronic, with no zero-point energy unless they say so. The slab is Mo30Si24, with its lowest 21 atoms held, in a cell of 1.01 nm² by 22.5 Å, with a dipole correction. Its k-mesh is 2×2 shifted for structures and 3×3 for energies, which are extrapolated from a Gaussian smearing of 0.2 eV. Each energy had a search for lower electronic states. rev-vdW-DF2's also tested for a magnet, and the other methods have spin only where it found one. Wavenumbers are with the slab held still, so by the reduced mass the stretch of a bond to one of its atoms is too low, by up to about half where that atom is much the lighter. Reactants and products are each at their lowest found, and apart, from runs that aren't among those timed here. Atoms count as bonded within 1.22 times the sum of their covalent radii plus 0.1 Å, and hollows of different stacking aren't told apart.", "search": "The learned potential PET-MAD began 18 scans and 40 guesses with the bonds half made, and refined the lowest, which it also tried at 24 other places. Another learned potential climbed from 32 copies of the lowest tops. DFT tried 3 of the lowest paths, and a lower one may exist. Moves between sites and conformers are taken to be faster than the step. One calculator jumped between all these structures, which is the likely cause of any warning on its trajectory's energy.", "known_errors": ["Against 15 barriers of small molecules on Ru, Rh, Ir and NiAl, derived from measurements (three are those of functionals that match molecular beams, one of them RPBE), the mean absolute error was 0.41 eV (46% of the mean size) in rev-vdW-DF2, 0.50 (55%) in r²SCAN+rVV10, 0.35 (39%) in optB88-vdW and 0.16 (18%) in RPBE. On average rev-vdW-DF2 put the 7 from the gas 0.56 eV (77%) too low, the 5 splittings on the surface 0.29 eV (31%) too low and the 3 recombinations 0.28 eV (22%) too high. In rev-vdW-DF2, 29 differences between them of over 0.2 eV (0.87 on average) were 58% off, and 86% had the right sign. So rev-vdW-DF2 missed our pass mark (0.2 eV and 25%, with differences under 50% off and 85% right in sign). RPBE met it. Trends between faces are barely tested. No measured case had a halogen, a precursor or a large ligand, or was on Mo or a silicide.", "A random 162 steps were searched again on PET-MAD alone, about three times as hard and from another seed. In rev-vdW-DF2 its top was over 0.1 eV lower (about 14% of a typical barrier) in 24, and that much higher in 11. Only 10 of the lower ones were converged saddles that lead to the products, and those were at most 0.5 eV lower.", "As a test of the program alone, VASP made r²SCAN+rVV10 single points on the same structures for 1099 steps of smaller fragments without spin. Its barriers differed from our DFT code's by a mean 0.004 eV (0.6% of their mean size), and by at most 0.03."], "outcome": "The top is a saddle that was converged on DFT's forces, with a negative curvature along its mode. DFT relaxations from its two sides gave the structures before and after it. Those could stop at 0.05 eV/Å, so either may be a shelf and no true minimum.", "top_above_the_reactants_eV": {"rev-vdW-DF2": 0.75, "r²SCAN+rVV10": 0.78, "optB88-vdW": 0.82, "RPBE": 0.63, "range": "0.19 eV, 26% of their mean size (0.07 eV without RPBE)"}, "reaction_energy_eV": {"rev-vdW-DF2": -0.99, "r²SCAN+rVV10": -1.08, "optB88-vdW": -1.01, "RPBE": -0.83, "range": "0.25 eV, 26% of their mean size (0.09 eV without RPBE)", "signs": "agree"}, "rates": {"about": "By transition-state theory, at kT/h over the highest in free energy of the top and the two sides, with no tunnelling, diffusion or count of equivalent paths. Where two fragments meet, a constant is per site, and is to be multiplied by both coverages. The adsorbate's atoms vibrate harmonically on a rigid slab, with imaginary modes and those under 50 cm⁻¹ raised to that, which understates the entropy of what is loosely bound.", "°C": [200, 300, 400], "forward": {"rev-vdW-DF2_zero_point_change_to_the_top_eV": -0.16, "rev-vdW-DF2_prefactor_over_the_top_at_300_°C_per_s": "4.0e+12", "log10_rate_constant_per_s": {"rev-vdW-DF2": [6.2, 7.3, 8.2], "r²SCAN+rVV10": [5.9, 7.1, 8.0], "optB88-vdW": [5.5, 6.8, 7.7], "RPBE": [7.5, 8.4, 9.1], "range": [2.0, 1.6, 1.4], "range_without_RPBE": [0.7, 0.5, 0.5]}}, "backward": {"rev-vdW-DF2_zero_point_change_to_the_top_eV": -0.06, "rev-vdW-DF2_prefactor_over_the_top_at_300_°C_per_s": "2.3e+13", "log10_rate_constant_per_s": {"rev-vdW-DF2": [-4.6, -1.4, 0.8], "r²SCAN+rVV10": [-5.8, -2.4, 0.0], "optB88-vdW": [-5.5, -2.1, 0.2], "RPBE": [-1.6, 1.1, 3.0], "range": [4.2, 3.5, 3.0], "range_without_RPBE": [1.2, 1.0, 0.8]}}}, "in_rev-vdW-DF2": {"apart": {"CH2OH*": "C to 1 Mo; O to 1 Mo", "HCHO*": "C to 1 Si; O to 2 Mo", "H*": "H to 2 Mo"}, "along_the_path": {"before": {"eV_against_the_top_on_the_structures_mesh": -0.47, "parting_O4–H5_Å": 0.98, "bonded": "C to 1 Si; O to 1 Si"}, "top": {"eV_against_the_top_on_the_structures_mesh": 0.0, "parting_O4–H5_Å": 1.26, "bonded": "C to 1 Si; O to 1 Si"}, "after": {"eV_against_the_top_on_the_structures_mesh": -1.7, "parting_O4–H5_Å": 3.81, "bonded": "C to 1 Si; O to 1 Si; H to 2 Mo"}}, "at_the_top": {"bonds_to_the_slab_Å": {"C1–Si(s)": [1.94], "O4–Si(s)": [1.86]}, "own_bonds_Å": {"C1–H2": 1.1, "C1–H3": 1.1, "C1–O4": 1.47}, "bader_charge_e": -1.08, "bader_charges_e": {"C1": -0.23, "H2": 0.05, "H3": 0.05, "O4": -1.14, "H5": 0.19}, "work_function_eV": {"clean": 4.92, "with_it": 4.59}, "largest_move_of_a_slab_atom_Å": 0.1, "wavenumbers_cm-1": "1336i 127 219 274 436 553 712 859 1007 1082 1161 1171 1398 2972 3041", "structure_Å": "C1 0.00 0.00 1.83; H2 0.79 0.06 2.58; H3 -0.80 -0.68 2.16; O4 -0.60 1.34 1.67; H5 0.29 1.90 0.97; Si(s) 0.58 -0.43 0.03; Si(s) -1.32 1.35 -0.04"}}, "run_times": ["a search for a fragment's poses with the learned potential PET-MAD (59 atoms): 212 s on 16 vCPUs (Intel Xeon).", "a search for a step's saddles with the learned potential PET-MAD (59 atoms): 639 s on 16 vCPUs (AMD EPYC).", "rev-vdW-DF2 search for a saddle and its ends in our DFT code, with the learned potential PET-MAD choosing the steps (59 atoms): 625 s on 16 vCPUs (Intel Xeon).", "rev-vdW-DF2 relaxation of a slab in our DFT code (54 atoms): 20 s on 16 vCPUs (AMD EPYC).", "rev-vdW-DF2 single point on a slab in our DFT code, with a search for lower electronic states, 3 runs (54 to 59 atoms): 14 to 196 s each on 16 vCPUs (AMD EPYC, Intel Xeon).", "r²SCAN+rVV10 single point on a slab in our DFT code, with a search for lower electronic states, 2 runs (54 to 59 atoms): 105 to 113 s each on 16 vCPUs (Intel Xeon).", "optB88-vdW single point on a slab in our DFT code, with a search for lower electronic states, 2 runs (54 to 59 atoms): 19 to 22 s each on 16 vCPUs (AMD EPYC).", "RPBE single point on a slab in our DFT code, with a search for lower electronic states, 2 runs (54 to 59 atoms): 16 to 23 s each on 16 vCPUs (AMD EPYC).", "searches for saddles and their ends with a learned potential, and not DFT (59 atoms): 11 s on one shared H100.", "rev-vdW-DF2 force constants of an adsorbate by finite differences in our DFT code (59 atoms): 2,509 s on 16 vCPUs (Intel Xeon)."]}